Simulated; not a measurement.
{"material": "amorphous SiO₂/largely crystalline HfO₂ with an oxide layer of 75% Sr and 25% La", "family": "dipole layers between amorphous silica and largely crystalline hafnia", "design": {"dopant": "La", "codopant": "Sr", "share": 75}, "added_cations_1e14_per_cm2": {"La": 1.81, "Sr": 5.44}, "method": "Learned potentials made this structure. NEP89 quenched the two films, and PET-MAD relaxed them, and then, with every mass set to 25 u, melted the middle of the stack at 5000 K, held it at 3200 K for 4.5 ps, cooled it to 1400 K in 9 ps and then to 100 K, and relaxed it. r²SCAN at 500 eV (PAW, Γ point, dipole correction) then relaxed it for up to 12 steps, towards 0.12 eV/Å. Atoms tagged 0 stayed where the potentials put them, and those tagged 2 moved as one body. The undoped stacks' and crystalline oxides' values were calculated beforehand in the DFT code, with the same PAW files. A threshold shift is the vacuum step of a blank, which is the same stack with a layer of HfO₂, less this stack's.", "check_against_measurements": "This method missed its check: for six elements, differences between mean shifts were 0.32 V off, where 0.25 was allowed and predicting no change gives 0.44. That supports a large change's direction, and not its size. The other quantities are unchecked. Measured with Sr alone, in other stacks: the most negative of five caps of unknown dose (Kirsch et al., Applied Physics Letters, 2008), whose shifts were 0.25 to 0.6 V in size (Sivasubramani et al., VLSI Symposium 2007).", "limits": "There is no silicon channel, gate metal or fixed charge, and the layer was put at the interface by hand. The potentials have no explicit long-range electrostatics. PET-MAD's energies favour large dipoles more than r²SCAN's do, so it probably exaggerates differences between layers. The slab's free faces can set its gap. The melt's height is fixed by an assumed volume for each oxide, which the added thickness mostly repeats.", "note": "This is one small glass. Its step scatters from glass to glass by 0.6 to 1.2 V, depending on the layer, so only the mean of many is a prediction. A state's shares are as the DFT code divides it among the atoms, and another division would give other shares.", "zero_of_the_shifts": "The blank only adds HfO₂ to HfO₂, which should shift nothing, yet its vacuum step lies 0.26 ± 0.05 V from that of the stack with no layer, for an unknown cause. So the zero of these shifts is unsure by about that much, and those from the blank were mostly more negative than the measured ones.", "threshold_shift_of_all_cells_V": {"mean": -1.017, "standard_error": 0.077, "cells": 128, "mean_from_the_stack_with_no_layer": -0.752}, "r2SCAN": {"vacuum_step_hafnia_less_silica_eV": 2.148, "slab_gap_eV": 2.016, "highest_filled_state_shares": {"Si": 0.0, "O": 0.95, "Hf": 0.04, "Sr": 0.0, "La": 0.0}, "lowest_empty_state_shares": {"Si": 0.27, "O": 0.66, "Hf": 0.0, "Sr": 0.08, "La": 0.0}, "threshold_shift_V": -3.414, "largest_force_left_eV_per_angstrom": 0.75, "dopants": {"La": {"effective_coordination_number": 5.57, "oxygen_bond_angstrom": 2.409, "share_of_its_oxygens_on_Si": 0.2, "share_of_its_oxygens_on_Hf": 0.8}, "Sr": {"effective_coordination_number": 5.47, "oxygen_bond_angstrom": 2.521, "share_of_its_oxygens_on_Si": 0.52, "share_of_its_oxygens_on_Hf": 0.55}}, "Si_O_Si_bridges": 43, "oxygens_on_one_Si": 10, "O_O_bonds": 0}, "structure_from_the_learned_potentials": {"cell_angstrom": [10.5, 10.5, 29.0], "elements": "Si O Si O O O O O O Si O O Si O O O Si O O O Si O O O Si O O O O O Si O Si Si Si Si Si Si O O O O O Si Si O O O Si O O Si O Si Si O O Si O Si O O O O Si O O O O O Si O O O O Hf O O O O Hf O O Hf O Hf Hf O O O O O Hf O Hf O Hf O Hf Hf Hf O Hf O Hf O Hf O Hf O O Hf O O Hf O Hf O O O O O O Hf Hf Hf Hf O O O O Hf O O O O O O O O O Hf O O Sr O La Sr Sr O O O O Sr O O Sr O Sr La O", "tags": "11010110011110111000000011111010111100011100100100101001100110111001000112222112122212121111211211121212221122211211221112111221122222221111221211111111111111111", "positions_angstrom": [[8.767, 6.053, 15.529], [2.623, 0.642, 12.191], [9.562, 9.841, 6.421], [1.144, 7.146, 10.573], [8.583, 8.67, 5.813], [4.289, 2.391, 11.221], [5.221, 10.422, 11.92], [3.155, 3.699, 7.976], [9.185, 4.072, 5.716], [5.79, 3.084, 11.433], [3.684, 0.263, 9.772], [0.531, 9.309, 12.106], [7.877, 8.189, 9.631], [2.905, 9.26, 7.709], [3.465, 8.166, 10.13], [6.777, 2.157, 10.524], [2.879, 9.45, 9.311], [1.441, 1.63, 7.412], [7.373, 2.01, 5.896], [2.531, 6.176, 7.426], [7.741, 3.559, 6.347], [5.068, 5.57, 7.706], [2.299, 7.861, 5.486], [6.284, 1.317, 8.167], [1.605, 10.156, 13.115], [0.893, 3.177, 9.629], [9.525, 8.377, 9.838], [7.681, 5.77, 12.458], [6.184, 4.535, 10.691], [8.574, 0.166, 7.438], [6.73, 9.74, 12.07], [7.752, 3.458, 8.003], [2.822, 6.81, 10.827], [7.452, 2.195, 9.07], [7.61, 5.279, 10.943], [9.92, 2.886, 10.469], [7.122, 0.737, 6.911], [2.515, 6.272, 5.809], [0.587, 4.054, 7.432], [2.568, 9.171, 13.926], [10.103, 2.534, 11.96], [3.219, 5.589, 9.783], [2.121, 0.061, 5.508], [1.067, 1.28, 5.843], [7.147, 6.947, 13.505], [4.037, 5.784, 5.332], [10.129, 0.573, 5.509], [1.305, 9.628, 9.666], [3.575, 5.255, 8.26], [0.416, 9.106, 6.933], [7.855, 6.465, 16.797], [7.108, 8.424, 6.512], [10.324, 5.766, 15.811], [5.492, 5.781, 6.146], [1.964, 9.177, 6.383], [7.168, 9.345, 10.471], [6.608, 8.213, 12.655], [1.657, 3.068, 8.148], [7.347, 8.009, 8.072], [3.981, 0.758, 11.3], [7.766, 6.597, 10.001], [6.373, 9.893, 6.353], [3.123, 6.381, 12.287], [0.562, 9.052, 16.735], [0.448, 8.677, 10.64], [0.985, 2.749, 5.134], [1.237, 5.369, 5.26], [9.027, 1.915, 9.471], [6.233, 7.219, 5.88], [6.572, 4.59, 5.82], [0.334, 4.105, 5.831], [7.636, 0.093, 13.038], [2.083, 3.513, 16.075], [2.387, 8.077, 22.046], [0.624, 3.143, 23.861], [4.136, 6.963, 22.332], [5.882, 5.557, 21.847], [0.625, 1.646, 20.237], [4.198, 1.174, 20.204], [7.64, 0.336, 23.798], [6.089, 0.279, 19.692], [4.132, 3.147, 23.859], [0.63, 0.334, 23.803], [4.13, 1.712, 22.334], [5.62, 6.556, 17.765], [0.636, 6.96, 22.339], [9.388, 0.443, 19.726], [7.628, 3.146, 23.857], [8.396, 4.156, 18.686], [7.43, 9.101, 16.72], [0.701, 6.724, 20.246], [6.164, 1.136, 17.923], [9.378, 4.296, 23.434], [7.909, 9.543, 19.568], [4.075, 7.857, 18.242], [2.374, 0.3, 21.849], [9.367, 5.621, 19.653], [9.172, 1.008, 17.878], [7.89, 2.435, 17.365], [2.378, 4.295, 23.434], [2.287, 0.586, 19.663], [5.88, 2.828, 22.039], [2.374, 5.48, 19.672], [4.128, 5.587, 23.8], [0.626, 1.71, 22.332], [4.142, 8.395, 23.861], [0.429, 4.155, 16.849], [2.598, 1.56, 17.942], [5.881, 4.297, 23.428], [7.636, 8.396, 23.858], [5.886, 8.08, 22.037], [0.78, 8.157, 18.466], [7.627, 1.587, 20.229], [9.379, 5.556, 21.853], [6.115, 5.332, 16.171], [0.622, 4.599, 18.803], [9.389, 9.548, 23.43], [9.39, 8.078, 22.045], [5.571, 8.954, 18.979], [2.705, 9.347, 18.666], [7.616, 6.591, 20.118], [0.641, 8.393, 23.866], [4.107, 1.616, 15.621], [3.832, 3.074, 17.081], [7.407, 7.938, 18.311], [7.631, 1.712, 22.328], [5.889, 9.545, 23.429], [2.285, 6.744, 18.031], [4.266, 4.708, 15.648], [5.883, 0.303, 21.847], [7.627, 5.588, 23.806], [7.636, 6.963, 22.333], [4.133, 0.336, 23.802], [2.377, 2.824, 22.049], [9.384, 0.303, 21.842], [2.372, 5.552, 21.851], [9.562, 2.984, 16.238], [5.907, 6.555, 14.446], [4.069, 8.716, 16.383], [6.002, 3.633, 17.264], [0.63, 5.585, 23.811], [2.387, 9.546, 23.434], [7.511, 1.483, 15.628], [9.378, 2.83, 22.04], [3.568, 3.188, 13.84], [6.0, 3.153, 12.987], [2.311, 10.418, 16.161], [5.957, 4.692, 19.608], [8.372, 2.636, 13.741], [9.456, 7.298, 18.469], [0.474, 9.689, 19.674], [7.852, 4.76, 15.082], [8.969, 4.399, 10.448], [9.26, 10.07, 15.454], [8.522, 7.236, 14.374], [3.945, 6.74, 20.121], [10.243, 5.901, 8.997], [3.589, 4.127, 18.843], [3.464, 7.063, 14.562], [5.862, 10.47, 15.848], [0.796, 0.498, 14.212]]}, "structure_after_r2SCAN": {"cell_angstrom": [10.5, 10.5, 29.0], "elements": "Si O Si O O O O O O Si O O Si O O O Si O O O Si O O O Si O O O O O Si O Si Si Si Si Si Si O O O O O Si Si O O O Si O O Si O Si Si O O Si O Si O O O O Si O O O O O Si O O O O Hf O O O O Hf O O Hf O Hf Hf O O O O O Hf O Hf O Hf O Hf Hf Hf O Hf O Hf O Hf O Hf O O Hf O O Hf O Hf O O O O O O Hf Hf Hf Hf O O O O Hf O O O O O O O O O Hf O O Sr O La Sr Sr O O O O Sr O O Sr O Sr La O", "tags": "11010110011110111000000011111010111100011100100100101001100110111001000112222112122212121111211211121212221122211211221112111221122222221111221211111111111111111", "positions_angstrom": [[8.963, 5.621, 15.299], [2.698, 0.46, 12.206], [9.562, 9.841, 6.421], [1.181, 7.078, 10.622], [8.583, 8.67, 5.813], [4.331, 2.268, 11.241], [5.281, 10.298, 11.867], [3.155, 3.699, 7.976], [9.185, 4.072, 5.716], [5.826, 2.968, 11.511], [3.67, 0.203, 9.762], [0.545, 9.215, 12.111], [7.882, 7.919, 9.621], [2.905, 9.26, 7.709], [3.464, 8.113, 10.106], [6.796, 2.132, 10.502], [2.852, 9.396, 9.32], [1.441, 1.63, 7.412], [7.373, 2.01, 5.896], [2.531, 6.176, 7.426], [7.741, 3.559, 6.347], [5.068, 5.57, 7.706], [2.299, 7.861, 5.486], [6.284, 1.317, 8.167], [1.711, 9.924, 13.126], [0.88, 3.189, 9.614], [9.506, 8.212, 9.892], [7.644, 6.161, 12.202], [6.176, 4.461, 10.817], [8.574, 0.166, 7.438], [6.801, 9.65, 12.037], [7.752, 3.458, 8.003], [2.855, 6.767, 10.846], [7.468, 2.189, 9.074], [7.609, 5.202, 10.938], [9.947, 2.755, 10.516], [7.122, 0.737, 6.911], [2.515, 6.272, 5.809], [0.587, 4.054, 7.432], [2.668, 8.838, 13.786], [10.31, 2.304, 11.938], [3.197, 5.551, 9.77], [2.121, 0.061, 5.508], [1.067, 1.28, 5.843], [7.223, 6.949, 13.595], [4.037, 5.784, 5.332], [10.129, 0.573, 5.509], [1.265, 9.519, 9.637], [3.575, 5.255, 8.26], [0.416, 9.106, 6.933], [8.103, 5.795, 16.654], [7.108, 8.424, 6.512], [10.532, 5.304, 15.504], [5.492, 5.781, 6.146], [1.964, 9.177, 6.383], [6.996, 8.802, 10.58], [6.712, 8.454, 13.183], [1.657, 3.068, 8.148], [7.347, 8.009, 8.072], [4.033, 0.638, 11.297], [7.878, 6.268, 9.691], [6.373, 9.893, 6.353], [3.233, 6.279, 12.256], [0.832, 8.436, 16.599], [0.439, 8.583, 10.661], [0.985, 2.749, 5.134], [1.237, 5.369, 5.26], [9.045, 1.881, 9.442], [6.233, 7.219, 5.88], [6.572, 4.59, 5.82], [0.334, 4.105, 5.831], [7.919, 0.172, 12.437], [2.226, 2.97, 15.939], [2.635, 7.468, 21.904], [0.872, 2.535, 23.72], [4.384, 6.355, 22.191], [6.129, 4.948, 21.706], [0.875, 1.065, 20.09], [4.452, 0.578, 20.074], [7.888, -0.272, 23.656], [6.332, -0.317, 19.585], [4.38, 2.539, 23.718], [0.878, -0.274, 23.662], [4.377, 1.104, 22.193], [5.833, 6.012, 17.548], [0.884, 6.352, 22.198], [9.642, -0.122, 19.59], [7.875, 2.538, 23.716], [8.548, 3.523, 18.702], [7.635, 8.507, 16.587], [0.943, 6.136, 20.096], [6.368, 0.601, 17.828], [9.626, 3.688, 23.293], [8.174, 8.97, 19.37], [4.313, 7.302, 18.122], [2.622, -0.308, 21.708], [9.583, 5.021, 19.542], [9.471, 0.484, 17.721], [8.078, 1.872, 17.347], [2.626, 3.687, 23.293], [2.543, 0.012, 19.561], [6.127, 2.219, 21.898], [2.598, 4.913, 19.534], [4.376, 4.979, 23.659], [0.874, 1.101, 22.191], [4.39, 7.787, 23.72], [0.595, 3.731, 16.641], [2.87, 1.031, 17.844], [6.129, 3.689, 23.287], [7.883, 7.788, 23.717], [6.134, 7.472, 21.896], [1.015, 7.564, 18.35], [7.877, 0.986, 20.071], [9.627, 4.948, 21.712], [6.297, 4.82, 15.922], [0.805, 4.096, 18.579], [9.637, 8.94, 23.289], [9.637, 7.469, 21.904], [5.818, 8.365, 18.859], [2.938, 8.781, 18.554], [7.844, 6.022, 19.96], [0.888, 7.784, 23.725], [4.295, 1.12, 15.488], [4.038, 2.566, 16.944], [7.652, 7.343, 18.173], [7.879, 1.104, 22.187], [6.136, 8.937, 23.288], [2.533, 6.172, 17.867], [4.416, 4.231, 15.506], [6.131, -0.305, 21.706], [7.875, 4.98, 23.665], [7.883, 6.355, 22.192], [4.38, -0.272, 23.661], [2.625, 2.216, 21.908], [9.632, -0.306, 21.701], [2.62, 4.943, 21.71], [9.573, 2.703, 16.15], [6.004, 6.334, 14.413], [4.25, 8.224, 16.275], [6.231, 3.115, 17.031], [0.878, 4.976, 23.67], [2.635, 8.937, 23.293], [7.766, 0.89, 15.55], [9.626, 2.222, 21.899], [3.514, 2.689, 13.832], [6.067, 2.924, 13.049], [2.524, 9.934, 16.137], [6.159, 4.181, 19.451], [8.554, 2.202, 13.73], [9.696, 6.698, 18.314], [0.702, 9.107, 19.527], [8.008, 4.479, 14.614], [8.969, 4.233, 10.643], [9.508, 9.561, 15.525], [8.69, 6.99, 14.365], [4.182, 6.14, 19.95], [10.326, 5.692, 9.22], [3.813, 3.562, 18.714], [3.481, 6.66, 14.592], [6.049, 9.927, 15.774], [0.968, 0.246, 14.275]]}, "run_times": ["melt and quench of 2 cells with the learned potential PET-MAD, 64 runs (161 atoms): 2,054 to 5,359 s each on 4 vCPUs (AMD EPYC, Intel Xeon).", "r²SCAN relaxation, 128 runs (161 atoms): 134 to 1,491 s each on 16 vCPUs (AMD EPYC, Intel Xeon).", "HSE06 single point, 4 runs (161 atoms): 350 to 534 s each on 16 vCPUs (AMD EPYC)."]}